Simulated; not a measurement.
{"formula": "Sr4MgRe2O12", "space_group": "R-3m", "property": "Seebeck coefficient against doping and temperature", "of": {"carriers": "holes"}, "method": {"name": "Boltzmann equation at a constant relaxation time, on r²SCAN's bands with spin–orbit coupling", "program": "The DFT code and BoltzTraP2 26.3.1", "known_error": "In our only tests with gaps over 1 eV in r²SCAN, on three oxides and TiCoSb, whose gaps reach 2.2 eV, it fell short of all 14 measured coefficients, typically by a third. Our checks add no k-points between the lines that a note describes, so a value can occasionally be off by several times what they show, above all where many bands cross near an edge, as in a supercell."}, "notes": ["Each mass is that of one parabolic band with as many holes and the same conductivity or Seebeck coefficient.", "The values without an axis are for grains of all orientations side by side.", "While one sign of carrier conducts, the coefficient depends on how the relaxation time changes with energy, and not on its length. The second set of values has scattering in proportion to the density of states, which in doped crystals missed measurements by more, nearly always falling short, and sometimes had the wrong sign.", "Doping only moves the Fermi level in the static crystal's bands, which is crude at 10²¹ per cm³. Phonon drag and polarons are left out, and whether the crystal can be so doped or so heated isn't calculated.", "The remaining notes are on the crystal's structure and ground state.", "The gap in r²SCAN is typically 20 to 30% too narrow, by our tests."], "caution": "Some of these results are doubtful; see the notes after them.", "structure": {"cell": {"a": 5.534, "c": 26.797}, "sites": [["Sr", "6c", 0, 0, 0.1324], ["Sr", "6c", 0, 0, 0.2915], ["Mg", "3a", 0, 0, 0], ["Re", "6c", 0, 0, 0.4206], ["O", "18h", 0.1591, 0.8409, 0.623], ["O", "18h", 0.1622, 0.8378, 0.4563]], "relaxed_in": "r²SCAN", "starting_structure": "a calculated one from the Materials Cloud three-dimensional crystals database, as copied in the data set Massive Atomic Diversity"}, "values": {"net_doping_per_cm3": [1e+18, 1e+19, 1e+20, 1e+21], "seebeck_coefficient_microvolt_per_K": {"300 K": [754, 556, 361, 180], "600 K": [824, 626, 427, 230], "900 K": [851, 653, 454, 255]}, "seebeck_coefficient_with_scattering_by_density_of_states_microvolt_per_K": {"300 K": [618, 420, 231, 109], "600 K": [773, 575, 379, 205], "900 K": [830, 631, 434, 242]}, "seebeck_coefficient_by_axis_microvolt_per_K": {"a": {"300 K": [761, 563, 368, 190], "600 K": [834, 636, 437, 240], "900 K": [859, 661, 462, 262]}, "c": {"300 K": [730, 532, 335, 141], "600 K": [772, 574, 375, 173], "900 K": [798, 600, 401, 200]}}, "conductivity_over_relaxation_time_1e18_per_ohm_m_s": {"300 K": [0.0083, 0.083, 0.82, 7.5], "600 K": [0.0069, 0.069, 0.69, 6.7], "900 K": [0.0061, 0.061, 0.61, 6.0]}, "conductivity_over_relaxation_time_by_axis_1e18_per_ohm_m_s": {"a": {"300 K": [0.0097, 0.097, 0.95, 8.9], "600 K": [0.0087, 0.087, 0.87, 8.5], "900 K": [0.008, 0.08, 0.8, 7.9]}, "c": {"300 K": [0.0056, 0.056, 0.55, 4.7], "600 K": [0.0034, 0.034, 0.33, 3.0], "900 K": [0.0023, 0.023, 0.23, 2.1]}}, "fermi_level_below_the_valence_band_top_eV": {"300 K": [-0.15, -0.09, -0.03, 0.04], "600 K": [-0.37, -0.25, -0.13, 0.0], "900 K": [-0.6, -0.42, -0.24, -0.05]}, "conductivity_mass_in_electron_masses": {"300 K": [3.4, 3.4, 3.5, 3.8], "600 K": [4.1, 4.1, 4.1, 4.2], "900 K": [4.6, 4.6, 4.6, 4.7]}, "seebeck_mass_in_electron_masses": {"300 K": [7.5, 7.5, 7.7, 8.0], "600 K": [6.5, 6.5, 6.4, 6.2], "900 K": [5.3, 5.3, 5.3, 5.1]}, "highest_power_factor_over_relaxation_time_1e10_W_per_m_K2_s": {"300 K": 24, "600 K": 35, "900 K": 39}, "doping_at_that_power_factor_per_cm3": {"300 K": 1e+21, "600 K": 1e+21, "900 K": 1e+21}, "seebeck_coefficient_at_that_power_factor_microvolt_per_K": {"300 K": 180, "600 K": 230, "900 K": 255}, "gap_of_these_bands_eV": 2.21}, "ground_state": {"method": "r²SCAN", "program": "dft", "energy_above_hull_meV_per_atom": 0, "magnetic_order": "none"}, "notes_on_the_results": {"notes": ["The bands have a gap of 2.21 eV, against a gap of 2.25 eV without spin–orbit coupling.", "Within 0.3 eV of their top, the valence bands have maxima at Γ (one valley), at the zone-boundary point k = (0, 0, 1.5) (one valley, 0.03 eV lower), at the zone-boundary point k = (0, 0, 1.5) (one valley, 0.05 eV lower) and at the zone-boundary point k = (0, 0, 1.5) (one valley, 0.07 eV lower). Here k is in the reciprocal axes of the conventional cell. Valleys with a barrier of under 15 meV between them count as one. Where two bands cross, the interpolation can make the crossing look like a valley.", "The sums count the calculated bands' states within 1.2 eV of the band edges, with BoltzTraP2's limit on the Fermi function's argument (fd._FD_XMAX) set to 60. For the second set, our script finds the mean squared velocity at each energy in bins of 0.005 meV, on up to eight randomly shifted k-meshes.", "BoltzTraP2 interpolated the bands from 262 k-points that symmetry leaves distinct, and misses further points near the edges by about 1 meV. The crystal's lattice planes lie up to 8.9 Å apart, so each k-point near a band edge was put on a line of 16 across the zone, at right angles to those planes. As a check, the sums were repeated with lines of half as many, and with a Fourier series that is smoother from one line to the next, each time with other random shifts. That changes the given tables of Seebeck coefficients and conductivities by 1% or less, with a coefficient's size taken as at least 86 μV/K and at most 500.", "The highest power factor is sought among the dopings of 10¹⁷ to 10²¹ per cm³ that give the coefficient the carriers' own sign, and leave the Fermi level within 0.5 eV of the gap. At 300, 600 and 900 K it is still rising at one of those limits."]}, "run_times": {"this_property": ["r²SCAN+SOC single point with band energies, 2 runs (19 atoms, 49 k-points): 14 s (bands at 28 k-points) and 48 s (bands at 109 k-points) on 16 vCPUs (AMD EPYC).", "r²SCAN+SOC single point with band energies (19 atoms, 49 k-points, bands at 163 k-points): 2.4 min on 16 vCPUs (Intel Xeon).", "BoltzTraP2, band interpolation and Boltzmann transport, 3 runs (19 atoms, 19 bands): from 21 s (134 irreducible k-points) to 31 s (262 irreducible k-points) on 4 vCPUs (AMD EPYC), summing to 82 s.", "BoltzTraP2, band interpolation and search for valleys (19 atoms, 19 bands, 105 irreducible k-points): 3 s on 4 vCPUs (AMD EPYC).", "Together these used 60 vCPU-minutes."]}}